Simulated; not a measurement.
{"formula": "Sc6Ir5Sn", "space_group": "Immm", "property": "Bader charges", "method": {"name": "r²SCAN, with Bader's analysis of the density", "program": "our DFT code", "known_error": "In our tests on over 100 crystals, our DFT code's and VASP's mean charges of an element differed by 0.01 e in the median, and by about 0.3 e at most, in perchlorates, where our DFT code's match a calculation with all the electrons."}, "notes": ["Sites are numbered by element in the order of the structure's list, and are given only where an element's atoms differ by 0.05 e or more.", "A Bader charge is not an oxidation state: in a salt it's usually smaller, and in an alloy it also counts how the atoms share the space.", "Our own script averages the atoms' charges, and gives any maximum of the density on a bond between two like atoms of a non-metal or metalloid to those atoms.", "Electrons between the atoms, as in an electride, count as an atom's unless the density has a maximum there.", "The values leave out spin–orbit coupling."], "structure": {"cell": {"a": 4.613, "b": 6.55, "c": 13.862}, "sites": [["Sc", "4g", 0, 0.2343, 0], ["Sc", "8l", 0, 0.2572, 0.3277], ["Ir", "2b", 0, 0.5, 0.5], ["Ir", "4i", 0, 0, 0.1673], ["Ir", "4j", 0.5, 0, 0.3355], ["Sn", "2c", 0.5, 0.5, 0]], "relaxed_in": "r²SCAN", "starting_structure": "a calculated one from the Alexandria database"}, "values": {"mean_charges_e": {"Sc": 1.61, "Ir": -1.79, "Sn": -0.71}, "charges_of_unlike_sites_e": {"Ir1": -1.86, "Ir2": -1.73, "Ir3": -1.83}, "mean_basin_volumes_Å3": {"Sc": 9.9, "Ir": 25.3, "Sn": 23.7}}, "ground_state": {"method": "r²SCAN", "program": "our DFT code", "energy_above_hull_meV_per_atom": 76, "magnetic_order": "none"}, "run_times": {"this_property": ["Our DFT code, r²SCAN single point with Bader charges (12 atoms, 432 k-points): 14 s on 16 vCPUs (AMD EPYC)."]}}